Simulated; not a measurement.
{"material": "amorphous C₅₆B₄₄ at 2.977 g/cm³", "family": "covalent amorphous films", "design": {"base": "B", "second": "C", "second_percent": 56, "third": null, "third_percent": 0, "fourth": null, "fourth_percent": 0, "packing": 100}, "nominal_atomic_percent": {"B": 44.0, "C": 56.0}, "method": "One cell of this glass, which learned potentials quenched from the melt and DFT then relaxed. One cell's values scatter about the glass's. Springs hindered gas molecules from forming while it was hot, and where there is Si they also hinder any O from bonding to C or H. The density is an input. So fast a quench leaves far more dangling bonds than a real film has, and the composition may really crystallise or unmix. VASP then calculated the cells in r²SCAN+rVV10 at one k-point, without spin. A cell counts as relaxed if no force is over 0.15 eV/Å. A learned potential proposes how the ions follow a strain or a field, and directions in which it slides are pinned. That can leave one cell's modulus a fifth too high. The moduli are Voigt's averages, an upper bound. Neighbours are counted within 0.4 Å of the sum of their covalent radii but not across four-membered rings, and their means are over the atoms other than hydrogen. The mean bond length averages each kind of bond's median, and leaves out bonds to hydrogen. The formation energy is from the elements' crystals and molecules, whose runs had their own cutoff and k-meshes, with no correction. The electrons' responses are plain r²SCAN's. The spectrum is of independent electrons on a finer mesh, with the empty bands raised by HSE06's shift. The index is at 633 nm, from ε∞ in a finite field, with that spectrum's dispersion. A defect's absorption can pull a cell's index below √ε∞.", "check_against_measurements": {"summary": "Against measurements on deposited films, at their measured densities, this method's mean error, and its root-mean-square error in a change, were: Young's modulus 15% high and 31% (9 cases, and 4 with no value); index 31% high and 76% (10 cases, and 7 with no value); dielectric constant κ 4% low and 23% (13 cases, and 1 with no value). Over amorphous materials of all sorts, they were 1% high and 2% for 50 bond lengths, and 1% high and 13% for 53 coordination numbers. The index did no better than predicting no change. No formation energy or thermal conductivity was compared.", "properties": {"Young's modulus": {"bar": "missed, with an error in a change of 31%, against a bar of 22% and 143% for predicting no change", "least_change_taken_as_resolved": "37%"}, "dielectric constant κ": {"bar": "missed, with an error in a change of 23%, against a bar of 15% and 40% for predicting no change", "least_change_taken_as_resolved": "27%"}, "mean bond length": {"bar": "missed, with an error in a change of 2.7% among films, against a bar of 2% and 22% for predicting no change", "least_change_taken_as_resolved": "4%"}, "mean coordination number": {"bar": "missed, with an error in a change of 13% (15% among films), against a bar of 10% and 69% for predicting no change", "least_change_taken_as_resolved": "17%"}}, "failed": {"refractive index": "an error in a change of 76%, against a bar of 3.5% and 18% for predicting no change"}}, "atoms_in_the_cell": {"B": 44, "C": 56}, "density_g_per_cm3": 2.977, "youngs_modulus_gpa": 528.291, "mean_coordination": 4.34, "mean_bond_length_angstrom": 1.603, "formation_energy_ev_per_atom": 0.468, "pressure_gpa": 26.072, "bulk_modulus_gpa": 360.446, "shear_modulus_gpa": 210.353, "failures": [], "structure_from_the_learned_potential": {"cubic_cell_side_angstrom": 8.62, "positions_angstrom": {"B": [[7.75, 1.776, 5.226], [0.038, 0.349, 6.979], [7.036, 6.918, 4.048], [7.437, 8.455, 8.001], [5.218, 7.362, 1.04], [0.454, 7.468, 7.948], [2.047, 1.376, 5.921], [6.376, 2.829, 0.827], [6.18, 5.187, 8.382], [0.945, 1.58, 3.665], [2.006, 7.564, 1.631], [7.868, 2.858, 0.031], [4.205, 2.403, 7.312], [2.464, 6.081, 3.522], [6.143, 4.066, 3.791], [3.38, 0.001, 3.949], [6.516, 7.029, 5.871], [4.171, 4.093, 3.097], [8.223, 2.532, 6.913], [2.881, 5.505, 5.21], [3.587, 6.385, 1.3], [4.008, 8.463, 8.431], [1.788, 2.669, 7.831], [8.524, 7.849, 3.517], [7.863, 7.312, 0.692], [1.647, 2.908, 1.674], [4.015, 8.569, 6.185], [4.742, 1.688, 1.687], [0.593, 5.224, 0.939], [7.828, 3.152, 1.778], [4.105, 5.844, 7.476], [0.256, 8.07, 1.943], [4.625, 7.563, 2.779], [5.593, 6.69, 8.156], [6.486, 2.409, 6.244], [4.792, 4.241, 5.856], [6.54, 0.757, 1.861], [6.488, 5.13, 1.727], [2.371, 3.689, 4.977], [0.116, 6.231, 4.134], [1.767, 0.581, 1.565], [1.712, 0.079, 7.509], [1.198, 5.859, 5.894], [6.926, 1.656, 7.981]], "C": [[6.209, 1.746, 4.761], [7.559, 5.78, 5.107], [0.312, 0.975, 1.12], [3.306, 1.647, 3.629], [5.04, 0.244, 7.299], [5.386, 5.096, 3.026], [2.933, 1.931, 8.489], [8.335, 3.864, 4.226], [3.945, 2.949, 5.865], [0.362, 2.361, 1.029], [3.228, 4.731, 8.147], [5.536, 1.638, 7.345], [8.614, 2.565, 4.263], [3.928, 2.491, 0.635], [5.916, 0.381, 4.743], [0.966, 1.703, 6.965], [8.173, 3.961, 7.615], [0.358, 6.177, 7.136], [4.684, 8.258, 4.813], [1.677, 4.846, 2.938], [0.78, 0.229, 4.442], [0.619, 4.9, 8.0], [4.237, 5.78, 5.879], [7.707, 0.253, 0.992], [1.92, 4.198, 7.525], [2.098, 1.742, 2.634], [8.278, 0.303, 5.45], [3.13, 4.922, 0.997], [6.318, 3.969, 6.103], [7.651, 5.938, 6.52], [2.053, 8.127, 4.822], [3.122, 7.11, 2.6], [7.032, 4.772, 7.167], [8.035, 4.675, 1.979], [4.426, 2.475, 3.041], [2.935, 2.267, 5.027], [6.67, 2.204, 2.336], [6.541, 6.473, 0.851], [7.145, 4.417, 4.871], [5.836, 2.577, 3.597], [4.162, 3.888, 0.535], [5.153, 0.123, 1.789], [2.865, 4.546, 3.798], [5.592, 4.113, 0.627], [0.242, 4.887, 3.306], [1.702, 6.679, 4.726], [2.542, 8.526, 6.2], [0.791, 6.874, 0.907], [1.791, 4.493, 6.052], [7.087, 8.232, 4.922], [1.879, 4.435, 1.576], [5.512, 6.488, 3.593], [2.643, 0.494, 0.105], [5.1, 6.745, 5.105], [6.158, 7.832, 7.315], [4.08, 6.99, 8.6]]}}, "structure_relaxed_by_dft": {"cubic_cell_side_angstrom": 8.62, "positions_angstrom": {"B": [[7.752, 1.78, 5.213], [0.055, 0.378, 6.982], [7.069, 6.992, 4.042], [7.446, 8.468, 8.007], [5.332, 7.421, 1.031], [0.431, 7.472, 7.937], [2.109, 1.368, 5.947], [6.384, 2.808, 0.782], [6.115, 5.139, 8.295], [0.965, 1.623, 3.71], [1.978, 7.548, 1.692], [7.86, 2.853, 0.013], [4.158, 2.467, 7.443], [2.435, 6.081, 3.491], [6.108, 4.087, 3.739], [3.335, 0.054, 3.959], [6.483, 7.03, 5.919], [4.136, 4.111, 3.076], [8.3, 2.602, 6.788], [2.846, 5.512, 5.177], [3.536, 6.303, 1.296], [3.91, 8.433, 8.394], [1.766, 2.686, 7.879], [8.6, 7.888, 3.462], [7.864, 7.287, 0.701], [1.631, 2.917, 1.663], [4.012, 8.553, 6.145], [4.753, 1.639, 1.673], [0.584, 5.214, 0.918], [7.806, 3.14, 1.716], [4.182, 5.801, 7.493], [0.316, 8.074, 1.895], [4.629, 7.708, 2.986], [5.579, 6.643, 8.141], [6.455, 2.389, 6.204], [4.785, 4.289, 5.828], [6.578, 0.77, 1.884], [6.425, 5.058, 1.744], [2.388, 3.688, 5.031], [0.093, 6.265, 4.112], [1.79, 0.545, 1.625], [1.704, 0.014, 7.529], [1.241, 5.887, 5.92], [6.967, 1.614, 7.905]], "C": [[6.239, 1.745, 4.713], [7.558, 5.791, 5.098], [0.328, 0.973, 1.118], [3.311, 1.681, 3.624], [5.0, 0.235, 7.291], [5.33, 5.137, 3.028], [2.894, 1.924, 8.531], [8.313, 3.886, 4.207], [3.881, 3.016, 5.948], [0.407, 2.328, 0.92], [3.228, 4.716, 8.128], [5.512, 1.651, 7.356], [0.047, 2.609, 4.333], [3.939, 2.45, 0.649], [5.924, 0.381, 4.747], [0.992, 1.727, 6.939], [8.179, 3.939, 7.549], [0.353, 6.177, 7.125], [4.68, 8.251, 4.758], [1.673, 4.855, 2.94], [0.753, 0.252, 4.432], [0.601, 4.899, 8.007], [4.214, 5.783, 5.853], [7.695, 0.239, 0.983], [1.92, 4.21, 7.542], [2.09, 1.769, 2.644], [8.266, 0.323, 5.475], [3.103, 4.876, 0.975], [6.302, 3.953, 6.044], [7.654, 5.913, 6.499], [2.035, 8.151, 4.802], [3.188, 7.051, 2.589], [7.018, 4.748, 7.127], [8.043, 4.661, 1.979], [4.423, 2.486, 2.993], [3.03, 2.235, 5.075], [6.723, 2.189, 2.354], [6.55, 6.434, 0.854], [7.098, 4.435, 4.819], [5.845, 2.585, 3.562], [4.175, 3.85, 0.535], [5.209, 0.095, 1.873], [2.834, 4.494, 3.807], [5.609, 4.084, 0.628], [0.216, 4.898, 3.299], [1.657, 6.706, 4.703], [2.537, 8.49, 6.21], [0.789, 6.84, 0.912], [1.816, 4.496, 6.082], [7.05, 8.225, 5.052], [1.843, 4.435, 1.561], [5.538, 6.514, 3.624], [2.603, 0.506, 0.126], [5.117, 6.74, 5.138], [6.146, 7.837, 7.365], [4.116, 6.988, 0.056]]}}, "run_times": ["melt and quenches on learned NEPs in LAMMPS, and an anneal on PET-MAD-S 1.6, 6 runs (100 atoms): 3,444 to 10,691 s each on 4 vCPUs (AMD EPYC, Intel Xeon).", "r²SCAN+rVV10 relaxation in VASP, 6 runs (100 atoms): 291 to 800 s each on 16 vCPUs (AMD EPYC, Intel Xeon).", "r²SCAN response to a field in VASP, 3 runs (100 atoms): 370 to 783 s each on 16 vCPUs (AMD EPYC, Intel Xeon).", "r²SCAN+rVV10 force constants in VASP, with no result, 2 runs: 164 to 336 s each on 16 vCPUs (AMD EPYC, Intel Xeon).", "r²SCAN+rVV10 elastic constants in VASP, 5 runs (100 atoms): 418 to 1,608 s each on 16 vCPUs (AMD EPYC, Intel Xeon).", "HSE06 levels in VASP, 4 runs (100 atoms): 47 to 64 s each on 16 vCPUs (AMD EPYC, Intel Xeon).", "r²SCAN optical spectrum in VASP, 4 runs (100 atoms): 152 to 222 s each on 16 vCPUs (AMD EPYC, Intel Xeon).", "r²SCAN+rVV10 elastic constants in VASP, with no result: 300 s on 16 vCPUs (AMD EPYC).", "r²SCAN response to a field in VASP, with no result: 2,059 s on 16 vCPUs (AMD EPYC).", "r²SCAN+rVV10 force constants in VASP (100 atoms): 534 s on 16 vCPUs (AMD EPYC)."]}